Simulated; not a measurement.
{"formula": "CuMoO4", "space_group": "P-1", "property": "altermagnetism and spin splitting", "method": {"name": "r²SCAN", "program": "dft", "known_error": "Its classing of a given order agreed with a second analysis for all 137 antiferromagnets in our tests, so it is as sure as the calculated order and structure."}, "notes": ["These values belong to the calculated collinear order, which may well not be the real one, and another order would have others.", "In the calculated order, spins are opposed in all of the Cu–Cu pairs at 2.97 Å and in none at 3.07 Å. The real crystal's pattern can be another.", "The remaining notes are on the crystal's structure and ground state.", "A non-collinear magnetic order, of which none was calculated, may be lower.", "r²SCAN can choose the wrong magnetic order, or give one to a crystal that really has none."], "caution": "The crystal's structure or ground state is in some doubt; see the notes after the results.", "structure": {"cell": {"a": 4.743, "b": 4.86, "c": 5.881, "alpha": 88.53, "beta": 80.57, "gamma": 86.95}, "sites": [["Cu", "2i", 0.011, 0.2476, 0.3465], ["Mo", "2i", 0.464, 0.2565, 0.8247], ["O", "2i", 0.2337, 0.9027, 0.3795], ["O", "2i", 0.2482, 0.4317, 0.6466], ["O", "2i", 0.2807, 0.9543, 0.9085], ["O", "2i", 0.2885, 0.4261, 0.1225]], "relaxed_in": "r²SCAN", "starting_structure": "a measured one from the Crystallography Open Database"}, "values": {"is_altermagnet": false, "largest_spin_moment_within_a_sphere_μB": 0.65}, "ground_state": {"method": "r²SCAN", "program": "dft", "energy_above_hull_meV_per_atom": 0, "magnetic_order": "antiferromagnetic"}, "notes_on_the_results": {"notes": ["It isn't an altermagnet, since a translation takes one spin's atoms to the other's, which makes the two spins' bands the same at every k-point. None of the orders that were searched is one.", "The remaining notes are on the crystal's structure and ground state.", "Without a U, the gap in r²SCAN of a compound with moments on an open d shell can be several times too narrow."]}}